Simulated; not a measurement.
{"formula": "AgSe2", "space_group": "Pnnm", "property": "phonon-limited electrical resistivity", "method": {"name": "Harmonic phonons and their coupling to the electrons by linear response in r²SCAN, without spin–orbit coupling, and then the Boltzmann equation, whose result our own script scales to the converged plasma energy", "program": "dft", "known_error": "In our tests it gave 0.35 to 1.6 times the measured resistivities of 37 compounds, and typically 0.85 times."}, "notes": ["The mesh of phonons stands for a supercell 12 Å wide. The electrons' smearing of 0.4 eV, with which the phonons were calculated, can hide a weak charge-density wave. For the sums over the Fermi surface, the phonons and their coupling were interpolated onto a much denser mesh.", "The resistivity that is given without an axis is the inverse of the conductivity's mean over directions, the mean free path is a mean too, and the plasma energy a root mean square.", "In our tests on 20 superconductors, λ in r²SCAN was typically 1.5 times the value inferred from experiment."], "values": {"resistivity_300K_microohm_cm": 35, "resistivity_by_axis_300K_microohm_cm": {"a": 29, "b": 40, "c": 38}, "resistivity_rise_300K_percent_per_K": 0.34, "resistivity_77K_microohm_cm": 7.5, "resistivity_of_8nm_wire_along_best_of_three_axes_300K_microohm_cm": 42, "current_weighted_mean_free_path_300K_nm": 4.7, "drude_lifetime_300K_fs": 6.8, "electronic_thermal_conductivity_by_wiedemann_franz_300K_W_per_m_K": 21, "plasma_energy_eV": 4.6, "plasma_energy_by_axis_eV": {"a": 5.1, "b": 4.1, "c": 4.4}, "root_mean_square_fermi_speed_1e6_m_per_s": 0.65, "states_of_both_spins_at_fermi_level_per_eV_per_atom": 0.45, "electron_phonon_coupling_lambda": 0.55, "transport_electron_phonon_coupling": 0.62, "phonon_energy_below_which_half_of_the_transport_coupling_lies_meV": 8.3, "phonon_energy_below_which_half_of_the_resistivity_at_77K_lies_meV": 7.9}, "structure": {"cell": {"a": 5.275, "b": 6.584, "c": 4.063}, "sites": [["Ag", "2a", 0, 0, 0], ["Se", "4g", 0.1737, 0.3933, 0]], "relaxed_in": "r²SCAN", "starting_structure": "a calculated one from the Alexandria database"}, "ground_state": {"method": "r²SCAN", "program": "dft", "energy_above_hull_meV_per_atom": 0, "magnetic_order": "none"}, "notes_on_the_results": {"notes": ["In μΩ cm, the resistivity is 1207 times the transport coupling, λ_tr, over the square of the plasma energy in eV, times 0.98 for how fully 300 K excites the phonons, and times 0.98 for the rest: the current favours the states that scatter least, and the bands change within kT of the Fermi level. The rise with temperature and the value at 77 K are by Ziman's formula, which at 77 K lay 10 to 80% above the full Boltzmann equation in our tests.", "The wire is a square one along a, the best of three directions at right angles, whose walls scatter every electron diffusely. Wires in other directions may differ: in our two tests on cubic metals, they gave up to 7% more in NiAl, and about twice as much in ReO₃.", "The mean free path isn't scaled to the converged plasma energy, and its convergence with the mesh for the Fermi surface wasn't checked. With an eighth of the points on the mesh for the Fermi surface, the resistivity comes out 1% lower, and the wire's differs by 1%. The full mesh's density of states is within 3% of the converged one. The phonons' own mesh wasn't refined. At q = (0, 0, 0.5), q = (0, 0.5, 0), q = (0, 0.5, 0.5), q = (0.5, 0, 0.5), q = (0.5, 0.5, 0) and q = (0.5, 0.5, 0.5) in the reciprocal axes of the cell that is given, where a distortion would double the primitive cell, the phonons are merely interpolated, so an instability there could be missed."]}, "run_times": {"this_property": ["r²SCAN single point, 2 runs (6 atoms): 7 s (72 k-points) and 20 s (630 k-points) on 4 vCPUs (Intel Xeon).", "r²SCAN relaxation (6 atoms, 280 k-points, 2 steps): 8 s on 4 vCPUs (AMD EPYC).", "r²SCAN DFPT electron–phonon coupling with its ground state, Boltzmann resistivity and Eliashberg equations (6 atoms, 324 k-points, 12-point q-mesh, 6,144-point fine k- and q-mesh): 18 min on 60 vCPUs (Intel Xeon).", "Together these used 18 vCPU-hours."]}}